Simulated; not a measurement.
{"formula": "Al4Sb3As", "space_group": "P-43m", "property": "a dopant's or impurity's charge states, levels and formation energy", "of": {"defect": "Si on As's site"}, "series": ["Guests on As's site in Al4Sb3As (P-43m)", "Si on As's site in different crystals"], "results": {"r²SCAN+rVV10": {"method": {"name": "r²SCAN+rVV10 supercell at one k-point, searched from several starting structures in PBEsol, corrected for its size, and set against HSE06's band edges, with the energies of the states that are stable or nearly so from a larger supercell of 96 atoms at four k-points", "program": "VASP 6.6.1 for the supercells and the alignment of the band edges, and our DFT code for the host's permittivities, gap in HSE06 and competing phases, with our own scripts for the search, the relaxations and the size correction", "known_error": "As it's run here, 23 levels of single acceptors were 0.20 eV from measured ones on average, or 48% of their mean depth, and mostly too deep. It gave no value for 1 more, which may be the harder ones. The tests of the method as it's run here weren't blind: the calculation, and our rules for which values count, were refined after results on those cases had been seen, though nothing was fitted to them. With earlier builds and no larger supercell, a blind test missed our pass mark on 15 acceptors, whose depths were 0.20 eV from measured ones on average (75% of the mean depth), and mostly too large. Formation energies were checked only for 8 interstitial 3d metals in Si, and were 0.43 eV (16%) from measured ones on average, and mostly too low.", "formation_energies": "They are VASP's, all raised by 0.01 eV, which is our DFT code's difference from it on single points at a charge of −1, each with its own elements. That is because VASP's PAW files here are lighter."}, "values": {"host_band_gap_in_HSE06_eV": 1.42, "stable_charges": [0, -1], "transition_levels": [{"charges": "0/-1", "rests_on": "a hydrogen-like model with r²SCAN's band mass", "above_valence_band_eV": 0.06, "below_conduction_band_eV": 1.36, "kind": "shallow acceptor"}], "formation_energy_with_fermi_level_at_valence_band_top_eV": {"0": 1.05, "-1": 1.11}, "formation_energy_with_fermi_level_in_mid_gap_eV": 0.4, "growth_for_these_energies": {"favours_the_defect": "most", "chemical_potentials_from_elements_at_0_K_eV": {"Si": 0.0, "As": -1.22}, "in_equilibrium_with": ["the phases into which the crystal would decompose, in its place", "elemental Al", "elemental Si", "solid AlAs from the Materials Project"]}}, "bader_charges": {"method": "Bader's partition of r²SCAN+rVV10's density in our DFT code, on VASP's structures and spins, in units of e. They are usually much smaller than formal charges.", "by_the_cell's_charge": {"−1": {"guest": -2.29, "atom_that_it_replaces": -2.03, "nearest_neighbours": [{"element": "Al", "count": 4, "mean_charge": 1.85, "in_the_perfect_crystal": 1.91}]}}}, "second_code": {"method": "Our DFT code repeated the stable states in r²SCAN+rVV10 as single points on VASP's structures and spins, with its own PAW files and its own energies of the elements. It then searched each for a lower electronic state, with the spin free and the atoms held. The structures, the band edges, any change in a larger supercell and any hydrogen-like estimate are taken from the first calculation, so those aren't checked.", "formation_energy_from_the_elements_in_mid_gap": {"VASP_eV": 1.61, "dft_eV": 1.62, "difference_as_percent": 0.7}, "search_by_charge": {"−1": "It found no state more than 0.05 eV lower."}}}, "HSE06": {"method": {"name": "HSE06 supercell at one k-point, with the atoms relaxed from where r²SCAN+rVV10 left them after a search in PBEsol, and corrected for its size, with r²SCAN+rVV10's changes of energy in a larger supercell of 96 atoms at four k-points", "program": "Our DFT code, after the semilocal runs in VASP 6.6.1, with our own scripts for the search, the relaxations and the size correction", "known_error": "As it's run here, 22 levels of single acceptors were 0.12 eV from measured ones on average, or 29% of their mean depth. It gave no value for 2 more, which may be the harder ones. The tests of the method as it's run here weren't blind: the calculation, and our rules for which values count, were refined after results on those cases had been seen, though nothing was fitted to them."}, "values": {"host_band_gap_eV": 1.42, "stable_charges": [0, -1], "transition_levels": [{"charges": "0/-1", "rests_on": "a hydrogen-like model with r²SCAN's band mass", "above_valence_band_eV": 0.06, "below_conduction_band_eV": 1.37, "kind": "shallow acceptor"}]}, "second_code": {"method": "For a random sample, VASP repeated this study in HSE06 with its own PAW files, from the same structures of r²SCAN's, which it relaxed. It shares the host's gap, the step from the supercell's k-point to the valence-band top, the permittivity and r²SCAN's changes in a larger supercell. It tried only the spins that r²SCAN had, and made no search for a lower state.", "formation_energy_from_the_elements_in_mid_gap": {"dft_eV": 1.55, "VASP_eV": 1.61, "difference_as_percent": 3.7}, "result": "Neither code has a settled deep level."}}, "DD-RSH-CAM": {"method": {"name": "DD-RSH-CAM supercell at one k-point, with the atoms relaxed from where r²SCAN+rVV10 left them after a search in PBEsol, and corrected for its size, with r²SCAN+rVV10's changes of energy in a larger supercell of 96 atoms at four k-points", "program": "Our DFT code, after the semilocal runs in VASP 6.6.1, with our own scripts for the search, the relaxations and the size correction", "known_error": "As it's run here, 20 levels of single acceptors were 0.53 eV from measured ones on average, or 122% of their mean depth, and mostly too deep. We count that as a miss. It gave no value for 4 more, which may be the harder ones. The tests of the method as it's run here weren't blind: the calculation, and our rules for which values count, were refined after results on those cases had been seen, though nothing was fitted to them."}, "values": {"host_band_gap_eV": 1.47, "stable_charges": [0, -1], "transition_levels": [{"charges": "0/-1", "rests_on": "a hydrogen-like model with r²SCAN's band mass", "above_valence_band_eV": 0.06, "below_conduction_band_eV": 1.41, "kind": "shallow acceptor"}]}, "second_code": {"method": "For a random sample, VASP repeated this study in DD-RSH-CAM with its own PAW files, from the same structures of r²SCAN's, which it relaxed. It shares the host's gap, the step from the supercell's k-point to the valence-band top, the permittivity and r²SCAN's changes in a larger supercell. It tried only the spins that r²SCAN had, and made no search for a lower state.", "result": "Neither code has a settled deep level."}}}, "agreement": "The functionals r²SCAN+rVV10, HSE06 and DD-RSH-CAM agree that this defect can turn negative (an acceptor level), and that it is stable at a charge of 0 and −1. A level counts here however deep it is, and needn't dope the crystal. The one level that can be compared is (0/−1): r²SCAN+rVV10, HSE06 and DD-RSH-CAM make it shallow by the same hydrogen-like model, and differ by under 1% of the gap. These results aren't independent: the hybrids start from r²SCAN+rVV10's structures and spins, or from each other's, and try no other charge, and r²SCAN+rVV10 takes HSE06's band edges.", "formation_energy_from_the_elements_in_mid_gap": {"about": "The guest comes from its element at 0 K, and any atom that it replaces returns to its own, so no compound limits their chemical potentials. The Fermi level is in the middle of HSE06's gap, and each method has its own lowest charge there. The elements have r²SCAN's structures and magnetic orders in each method, but for weak moments and moves worth under 0.05 eV, and any change that r²SCAN found in a larger supercell is added in each. Unless it's noted otherwise, the r²SCAN and rev-vdW-DF2 values are VASP's, shifted by our DFT code's difference from it on single points in r²SCAN. The HSE06 value comes from the same code and supercells as its levels, with no dispersion forces. The rev-vdW-DF2 value comes from single points in VASP on r²SCAN's structures and spins, at each charge within 0.5 eV of the lowest in r²SCAN. HSE06's and rev-vdW-DF2's formation energies haven't been checked against measurements.", "r²SCAN+rVV10": {"program": "VASP, shifted towards our DFT code", "charge": -1, "energy_eV": 1.62}, "HSE06": {"program": "our DFT code", "charge": -1, "energy_eV": 1.55, "by_charge_with_fermi_level_at_valence_band_top_eV": {"−1": 2.26}}, "rev-vdW-DF2": {"program": "VASP, shifted towards our DFT code", "charge": -1, "energy_eV": 1.37}, "agreement": {"on_the_sign": "they agree", "spread_eV": 0.25, "spread_as_percent_of_the_mean_size": 17}}, "explaining_quantities": {"about": "These are for the first supercell, and the charges that came out stable, except those whose energy is only an estimate. Each functional relaxes from the last one's structure, and stops once it's predicted to gain under 8 meV more (16 in r²SCAN, after its first step), so distances may be a few hundredths of an Å off its own minimum, or still the last one's. One k-point can split bonds that should be equal, by as much as 6% for a soft centre in a narrow gap, and so a splitting of that size doesn't show a real distortion. A guest's move off its site may be false too. Orbitals are Kohn–Sham ones at the supercell's one k-point, which misses the band edges, and count from that functional's own valence-band top with no correction for the cell's charge, so they aren't transition levels. The nearest atoms needn't all be bonded.", "host_band_edges_on_r²SCAN+rVV10's_structure_with_the_mean_potentials_aligned": {"r²SCAN+rVV10": {"valence_band_top_eV": 0.0, "conduction_band_bottom_eV": 1.13}, "HSE06": {"valence_band_top_eV": -0.26, "conduction_band_bottom_eV": 1.17}}, "host_static_permittivity_in_r²SCAN_principal_values": [11.3, 11.3, 11.3], "r²SCAN+rVV10": {"moments_and_shares": "within VASP's atomic spheres", "nearest_atoms_of_the_replaced_atom_Å": {"Al": [2.51, 2.51, 2.51, 2.51]}, "by_charge": {"-1": {"no_atom_moved_in_this_functional": true, "nearest_atoms_Å": {"Al": [2.45, 2.45, 2.45, 2.45]}, "guest_off_its_site_Å": 0.01, "largest_move_of_a_host_atom_Å": 0.06, "the_cell's_moment_μB": 0, "highest_filled_orbital": {"eV": -0.36, "percent_on_the_guest": 6}, "lowest_empty_orbital": {"eV": 1.68, "percent_on_the_guest": 0}}}}, "HSE06": {"moments_and_shares": "Hirshfeld's and Voronoi's, in our DFT code", "nearest_atoms_of_the_replaced_atom_Å": {"Al": [2.51, 2.51, 2.51, 2.51]}, "by_charge": {"-1": {"no_atom_moved_in_this_functional": true, "nearest_atoms_Å": {"Al": [2.45, 2.45, 2.45, 2.45]}, "guest_off_its_site_Å": 0.01, "largest_move_of_a_host_atom_Å": 0.06, "the_cell's_moment_μB": 0, "highest_filled_orbital": {"eV": -0.39, "percent_on_the_guest": 6}, "lowest_empty_orbital": {"eV": 2.02, "percent_on_the_guest": 2}}}}, "DD-RSH-CAM": {"moments_and_shares": "Hirshfeld's and Voronoi's, in our DFT code", "nearest_atoms_of_the_replaced_atom_Å": {"Al": [2.51, 2.51, 2.51, 2.51]}, "by_charge": {"-1": {"no_atom_moved_in_this_functional": true, "nearest_atoms_Å": {"Al": [2.45, 2.45, 2.45, 2.45]}, "guest_off_its_site_Å": 0.01, "largest_move_of_a_host_atom_Å": 0.06, "the_cell's_moment_μB": 0, "highest_filled_orbital": {"eV": -0.4, "percent_on_the_guest": 6}, "lowest_empty_orbital": {"eV": 2.06, "percent_on_the_guest": 2}}}}}, "structure": {"host": {"relaxed_in": "r²SCAN+rVV10", "relaxed_by": "our DFT code", "cell": {"a": 6.035}, "sites": [["Al", "4e", 0.2401, 0.2401, 0.2401], ["Sb", "3c", 0, 0.5, 0.5], ["As", "1a", 0, 0, 0]], "starting_structure": "an ordered model of a disordered alloy, made by putting other elements into a structure from the Materials Project or the Crystallography Open Database and relaxing it with the learned potential PET-OMat"}, "defect_in_r²SCAN+rVV10": {"supercell_vectors_Å": [[-6.035, -6.035, 6.035], [-6.035, 6.035, 6.035], [-6.035, 0.0, -12.07]], "the_16_nearest_atoms_from_the_guest_by_charge_Å": {"-1": [["Al", 1.4, -1.42, -1.41], ["Al", -1.41, 1.41, -1.41], ["Al", -1.41, -1.42, 1.41], ["Al", 1.41, 1.42, 1.42], ["Sb", -3.02, -0.03, 3.01], ["Sb", 3.01, 3.02, 0.02], ["Sb", -3.02, 3.01, -0.02], ["Sb", 3.02, -0.03, -3.01], ["Sb", 3.01, 0.01, 3.02], ["Sb", -0.02, 3.02, -3.02], ["Sb", -3.02, 0.01, -3.02], ["Sb", 0.01, 3.02, 3.02], ["Sb", 3.02, -3.03, -0.02], ["Sb", -3.02, -3.03, 0.02], ["Sb", 0.02, -3.03, -3.02], ["Sb", -0.02, -3.03, 3.02]]}}}, "notes": {"on all the methods": ["Charges from +1 to −1 were calculated, in a supercell of 48 atoms whose images lie 10.5 Å apart. There, at one mean-value k-point, away from Γ, VASP relaxed 17 defect structures with PBEsol, and then, with r²SCAN+rVV10, the best at each charge that the defect held. A relaxation stops, often at its first step in the second functional, once it is predicted to gain under 4 meV more in the first or 8 meV in the second (16 after its first step), and that gain is counted. One that runs out of steps may have up to 50 meV left. The size correction (after Kumagai and Oba) uses a static permittivity of 11.3. Of the structures in PBEsol, 4 began from random distortions, at a charge of −1. Where PBEsol left other forms near the best there, the lowest few were relaxed in r²SCAN+rVV10 too. Last, one in PBEsol began from the best structure of a nearby charge. That stage found no clearly lower state that is counted.", "Only the nearest neighbours are listed, so longer bonds may be left out.", "Every value leaves out spin–orbit coupling, which in r²SCAN+rVV10 narrows the host's gap by 0.18 eV (16%).", "The host was relaxed with its symmetry kept. On a coarser k-mesh that both codes took, VASP's gap with the supercell's PAW files differs from our DFT code's in HSE06 by +0.018 eV (+1.3%), and in DD-RSH-CAM by +0.088 eV (+6.0%). The conduction-band bottom is set by our DFT code's gap, so depths below it from VASP's cells would change by as much against VASP's own.", "DD-RSH-CAM's share of exact exchange comes from the electronic permittivity in r²SCAN, and wasn't made self-consistent. Fitted to the screening in the random-phase approximation on r²SCAN's bands, its inverse range is 1.16 Å⁻¹.", "The search can still miss a lower structure. In 91 settled defects of a random sample, twelve further random starting structures at each charge that they held lowered the least energy at some Fermi level by over 0.1 eV in 11, in r²SCAN's first supercell. The median of those falls was 0.4 eV (17% of the gap), and the largest 1.9 eV. Counting unstable charges too, 27 of 424 states fell by over 0.1 eV. This record's values include no such further random structures.", "To scale any error here, 0.1 eV is 7% of this crystal's gap in HSE06. The tests and other runs of ours that the methods' notes cite mostly used earlier builds of the programs."], "on r²SCAN+rVV10": ["Aligned by the mean electrostatic potential, HSE06's valence-band top lies 0.26 eV below r²SCAN+rVV10's, and its conduction-band bottom 0.04 eV above r²SCAN+rVV10's, whose gap is 1.13 eV with the supercell's settings. Unless it is said below, a deep level stays put while those edges move, so its depth changes by that edge's shift.", "With r²SCAN+rVV10, VASP also relaxed the states that are stable or nearly so in a larger supercell, of 96 atoms whose images lie 14.8 Å apart, and corrected them likewise. That changed their energies by +0.01 eV at −1. In that cell they and the perfect crystal were last relaxed with four k-points in place of one, which by itself changed their energies by up to 0.01 eV. The results include those changes, while the structures are the first cell's. Any other charge takes the change of the nearest one that was repeated. Counting from the valence-band top, the first cell alone gave (0/−1) shallow, about 0.059 eV from the valence-band top by a hydrogen-like model.", "The level (0/−1) is shallow: no deeper state of its hole was found by a search that began in PBEsol, and a hydrogen-like model with a calculated band mass of 0.55 free-electron masses binds it by roughly 0.059 eV.", "At a charge of −1, it has 4 Al at 2.45 Å, where As had 4 Al at 2.51 Å.", "These energies put the crystal 26 meV per atom above its competing phases of other formulas, which is within the functional's error, so it is taken as level with them, which narrows the chemical potentials' range or fixes them.", "With the Fermi level at the valence-band top, the formation energy is 4.42 eV at a charge of +1. By these runs that charge is never stable, and in a larger cell the defect may not keep it.", "With the Fermi level less than 0.31 eV below the conduction-band bottom its energy is below zero, so it would form until it had pushed the Fermi level back.", "The chemical potentials rest on energies at 0 K in r²SCAN+rVV10, by our DFT code, of the elements, the host and any competing phases, each relaxed within its symmetry and searched for lower magnetic states in small cells. Those phases were picked from lists of known and predicted crystals by earlier calculations and learned potentials' estimates, so one may have been missed. Unmeasured cells that seem to be only the host with a little of the guest weren't counted."], "on HSE06": ["Our DFT code then relaxed the perfect cell and four of the defect's structures in HSE06, on the same lattice but without dispersion forces. The perfect cell's atoms moved by up to 0.01 Å, which gained 0.00 eV, and the defect's structures were given the same moves beforehand. The valence-band top and the gap of 1.42 eV are HSE06's by our DFT code for the crystal's own cell, whose atoms were relaxed likewise, but on a k-mesh and with its symmetry kept. That hardly changed the gap.", "At each structure's end our DFT code searched for a lower electronic state, with the net spin free. The atoms were held in that search, so it can miss a state that is lower only once they have moved. For the states that count it found none more than 0.03 eV lower.", "With r²SCAN+rVV10, VASP also relaxed the states that are stable or nearly so in a larger supercell, of 96 atoms whose images lie 14.8 Å apart, and corrected them likewise. That changed their energies by +0.01 eV at −1. In that cell they and the perfect crystal were last relaxed with four k-points in place of one, which by itself changed their energies by up to 0.01 eV. HSE06 wasn't run in that cell, and its energies at those charges are given the same changes. Any other charge takes the change of the nearest one that was repeated.", "As the Fermi level rises through the gap, the defect's charge goes from 0 to −1. (0/−1) is shallow: no deeper state of its hole was found, and a hydrogen-like model with a calculated band mass of 0.55 free-electron masses binds it by roughly 0.059 eV. No positive state was found to be stable in the gap.", "Counting from the valence-band top, the study from r²SCAN+rVV10's energies, in the same gap, has (0/−1) shallow, about 0.059 eV from the valence-band top by a hydrogen-like model.", "At a charge of −1, it has 4 Al at 2.45 Å, where As had 4 Al at 2.52 Å.", "The defect's own relaxation in HSE06 gained 0.03 eV at +1, 0.00 eV at 0 and 0.00 eV at −1.", "A shallow level's depth isn't the hybrid's own, since the model takes the mass and permittivity that the study in r²SCAN used."], "on DD-RSH-CAM": ["Our DFT code then relaxed the perfect cell and four of the defect's structures in DD-RSH-CAM, on the same lattice but without dispersion forces. The perfect cell's atoms hardly moved. The valence-band top and the gap of 1.47 eV are DD-RSH-CAM's by our DFT code for the crystal's own cell, whose atoms were relaxed likewise, but on a k-mesh and with its symmetry kept. That hardly changed the gap. DD-RSH-CAM's share of exact exchange falls from 100% at short range to 10% at long range, which is the inverse of the crystal's electronic permittivity, and is half way between at 0.4 Å.", "At each structure's end our DFT code searched for a lower electronic state, with the net spin free. The atoms were held in that search, so it can miss a state that is lower only once they have moved. For the states that count it found none more than 0.03 eV lower.", "With r²SCAN+rVV10, VASP also relaxed the states that are stable or nearly so in a larger supercell, of 96 atoms whose images lie 14.8 Å apart, and corrected them likewise. That changed their energies by +0.01 eV at −1. In that cell they and the perfect crystal were last relaxed with four k-points in place of one, which by itself changed their energies by up to 0.01 eV. DD-RSH-CAM wasn't run in that cell, and its energies at those charges are given the same changes. Any other charge takes the change of the nearest one that was repeated.", "As the Fermi level rises through the gap, the defect's charge goes from 0 to −1. (0/−1) is shallow: no deeper state of its hole was found, and a hydrogen-like model with a calculated band mass of 0.55 free-electron masses binds it by roughly 0.059 eV. No positive state was found to be stable in the gap.", "Counting from the valence-band top, the study from r²SCAN+rVV10's energies, in HSE06's gap of 1.4 eV, has (0/−1) shallow, about 0.059 eV from the valence-band top by a hydrogen-like model.", "At a charge of −1, it has 4 Al at 2.45 Å, where As had 4 Al at 2.51 Å.", "The defect's own relaxation in DD-RSH-CAM gained 0.02 eV at +1, 0.00 eV at 0 and 0.00 eV at −1.", "A shallow level's depth isn't the hybrid's own, since the model takes the mass and permittivity that the study in r²SCAN used."]}, "run_times": ["HSE06 single point, with a search for lower states, in our DFT code (48 atoms): 87 s on 8 vCPUs (AMD EPYC).", "HSE06 relaxation, with a search for lower states, in our DFT code (48 atoms): 15 s on one H200.", "HSE06 band edges of the host in our DFT code (8 atoms): 7 s on 16 vCPUs (AMD EPYC).", "HSE06 relaxation of the host's own cell in our DFT code (8 atoms): 12 s on 8 vCPUs (Intel Xeon).", "HSE06 band edges of the host in our DFT code (8 atoms): 7 s on 8 vCPUs (AMD EPYC).", "HSE06 relaxation, with a search for lower states, in our DFT code, 4 runs (48 atoms): 90 to 344 s each on 8 vCPUs (AMD EPYC, Intel Xeon).", "DD-RSH-CAM single point, with a search for lower states, in our DFT code (48 atoms): 124 s on 8 vCPUs (AMD EPYC).", "DD-RSH-CAM relaxation, with a search for lower states, in our DFT code, 5 runs (48 atoms): 78 to 930 s each on 8 vCPUs (AMD EPYC, Intel Xeon).", "DD-RSH-CAM band edges of the host in our DFT code (8 atoms): 8 s on 16 vCPUs (AMD EPYC).", "DD-RSH-CAM relaxation of the host's own cell in our DFT code (8 atoms): 22 s on 8 vCPUs (Intel Xeon).", "DD-RSH-CAM band edges of the host in our DFT code (8 atoms): 44 s on 8 vCPUs (Intel Xeon).", "HSE06 single point of a reference in our DFT code, 2 runs (2 atoms): 7 to 28 s each on 8 vCPUs (AMD EPYC).", "r²SCAN+rVV10 single point, with a search for lower states, in our DFT code, 2 runs (48 atoms): 68 to 94 s each on 8 vCPUs (Intel Xeon).", "r²SCAN+rVV10 single point of a reference in our DFT code, 2 runs (2 atoms): 3 to 8 s each on 8 vCPUs (AMD EPYC, Intel Xeon)."]}